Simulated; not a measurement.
{"reaction": "Nb(NtBu)(NEtMe)3 → Nb(NtBu)(NEtMe)2 + NEtMe", "what": "Loss of NEtMe from (tert-butylimido)tris(ethylmethylamido)niobium as a radical, in the gas", "ligands": {"NtBu": "tert-butylimido", "NEtMe": "ethylmethylamido"}, "about": "Each species is calculated as one uncharged molecule in vacuum, in its lowest form found, whatever its form in a real solid, liquid or vapour. Molecules are chosen to fill series, and some have never been made.", "series": ["Loss of NEtMe from M(NtBu)(NEtMe)3 as a radical, in the gas", "Loss of X from Nb(NtBu)X3 as a radical, in the gas"], "method": {"program": "The DFT code, in Gaussian basis sets, with all electrons and scalar relativity (X2C).", "structures": "Shapes, conformers and spins were searched with the learned potential OrbMol-v2. The lowest few of each spin were then relaxed in PBE0-D3(BJ), which also gave the harmonic vibrations. That used x2c-TZVPPall on C and H, and the energies' basis on other atoms.", "energies": "Single points on those structures, each with a search for lower electronic states, in x2c-TZVPPall (quadruple zeta from K on) with added diffuse functions, and with no counterpoise correction. Open shells are unrestricted, and so is a singlet where that lowers it. Each species has the spin that is lowest in ωB97M-V, which is the main method. ωB97M(2) is a double hybrid. Its second-order term can fail badly for a partly filled d shell, above all in the first row.", "thermal_terms": "An ideal gas at 1 bar, of rigid rotors with PBE0-D3(BJ)'s unscaled harmonic vibrations. The entropy of modes under about 100 cm⁻¹ is damped by Grimme's formula. Only one conformer counts, so entropies and free energies of floppy molecules are rough. All the methods share these terms, and the spin–orbit shift.", "charges_and_bond_orders": "Intrinsic charges and spin populations come from the DFT code's own form of intrinsic atomic orbitals, and bond orders are Wiberg–Mayer indices in similar orbitals.", "spin_orbit_coupling": "Its shift is that of self-consistent two-component PBE0, in a triple-zeta basis with spin–orbit core potentials on heavy atoms. A light degenerate radical has its first-order lowering instead, and a free F, Cl or Br atom has its hydride's shift plus that lowering (an atom's from the DFT code's built-in PBE atom)."}, "check_against_measurements": "This reaction counts as unchecked, as the check had too few cases like it. On 30 measured transition metals' bond enthalpies (nearly all to F, Cl or methyl, and none of them to Zr or Hf), ωB97M-V is off by a mean of 18 kJ/mol (4.8%), and passes the marks that were set beforehand.", "check_of_the_search": "Of 139 random reactions that were searched again, with 2.5 times the effort and other random starts, 0 of 263 species and 2 of 32 saddles came out over 4 kJ/mol lower. The largest fall in a barrier was 41 kJ/mol (13%). The reaction enthalpies moved by a mean of 0.1 kJ/mol (0.04%). That leaves out 1 whose repeat hadn't ended.", "products_less_reactants": {"enthalpy_at_298_K_kJ_per_mol": {"ωB97M-V": 347.4, "PBE0-D3(BJ)": 339.6, "r²SCAN-D4": 327.2, "ωB97M(2)": 357.2}, "agreement": "The 4 values agree on its sign. They span 30 kJ/mol, or 9% of ωB97M-V's.", "its_parts_kJ_per_mol": {"ωB97M-V electronic energy": 358.5, "spin–orbit shift": -0.1, "PBE0-D3(BJ) zero-point energy": -12.2, "heating to 298 K": 1.1}, "PBE0-D3(BJ)_entropy_at_298_K_J_per_mol_K": 210, "ωB97M-V_Gibbs_energy_at_1_bar_kJ_per_mol": {"298 K": 285, "500 K": 241, "700 K": 197}, "D3(BJ)_dispersion's_part_of_PBE0's_value_kJ_per_mol": 29.0}, "the_broken_bond_in_PBE0-D3(BJ)": {"ligand": "NEtMe", "distances_Å": {"Nb–N": 2.0}, "bond_order": 0.91, "relaxed_force_constant_N_per_m": 298, "ligand's_intrinsic_charge_e": -0.32, "ligand's_Bader_charge_e": -0.53, "electronic_energy_to_part_the_unrelaxed_fragments_kJ_per_mol": 381, "their_relaxation_afterwards_kJ_per_mol": {"the rest": -22, "the ligand": -9}}, "ceilings_on_the_rate": {"method": "A rough ceiling, as no path was searched: the equilibrium constant, times the rate at which the two products would rejoin if every collision of hard spheres 5 Å across did so, and at most kT/h. A barrier to rejoining, a change of spin or the need to line up makes the real rate lower, perhaps by powers of ten. It's the forward rate alone, in the high-pressure limit, so a small molecule at a reactor's pressure can be far slower, and a surface far faster. The rates aren't checked against measurements, and an error of 10 kJ/mol changes one 8-fold at 300 °C. The methods share their entropies, whose error can be tenfold too, and isn't in the spread.", "200 °C": {"log10_of_the_rate_per_s": {"ωB97M-V": -17.5, "PBE0-D3(BJ)": -16.6, "r²SCAN-D4": -15.3, "ωB97M(2)": -18.6}, "spread_across_methods_in_powers_of_ten": 3.3, "in_ωB97M-V": {"set_by": "the products' parting", "ΔH_kJ_per_mol": 346, "log10_of_the_prefactor_of_exp(−ΔH/RT)_per_s": 20.7}}, "300 °C": {"log10_of_the_rate_per_s": {"ωB97M-V": -10.8, "PBE0-D3(BJ)": -10.1, "r²SCAN-D4": -9.0, "ωB97M(2)": -11.7}, "spread_across_methods_in_powers_of_ten": 2.7, "in_ωB97M-V": {"set_by": "the products' parting", "ΔH_kJ_per_mol": 345, "log10_of_the_prefactor_of_exp(−ΔH/RT)_per_s": 20.6}}, "400 °C": {"log10_of_the_rate_per_s": {"ωB97M-V": -6.1, "PBE0-D3(BJ)": -5.5, "r²SCAN-D4": -4.5, "ωB97M(2)": -6.9}, "spread_across_methods_in_powers_of_ten": 2.3, "in_ωB97M-V": {"set_by": "the products' parting", "ΔH_kJ_per_mol": 343, "log10_of_the_prefactor_of_exp(−ΔH/RT)_per_s": 20.5}}}, "species": [{"species": "Nb(NtBu)(NEtMe)3", "name": "(tert-butylimido)tris(ethylmethylamido)niobium", "formula": "C13H33N4Nb", "spin": "singlet", "starts_relaxed": {"by the learned potential": 48, "by DFT, until clearly higher": 2}, "in_PBE0-D3(BJ)": {"bonds_to_the_centre": [{"ligand": "NtBu", "count": 1, "distances_Å": {"Nb–N": 1.756}, "bond_order": 2.06, "relaxed_force_constant_N_per_m": 685, "ligand's_intrinsic_charge_e": -0.38}, {"ligand": "NEtMe", "count": 3, "distances_Å": {"Nb–N": 2.0}, "bond_order": 0.91, "relaxed_force_constant_N_per_m": 298, "ligand's_intrinsic_charge_e": -0.32}], "angles_degrees": {"N–Nb–N": [108, 109, 110, 112]}, "centre's_charge_e": {"intrinsic": 1.35, "Bader": 2.4}, "dipole_moment_D": 0.97, "highest_filled_level_eV": -5.58, "orbital_gap_eV": 5.32, "zero_point_energy_kJ_per_mol": 1198.8, "entropy_at_298_K_J_per_mol_K": 727, "strongest_harmonic_infrared_bands_[cm⁻¹,km/mol]": [[1021, 238], [1320, 406], [2977, 510], [3045, 178], [3124, 206]], "atoms_Å": "Nb 0.000 0.000 0.000; C 3.231 -2.251 -0.435; C 2.909 -1.164 0.590; C 2.931 -1.760 1.997; C 3.938 -0.039 0.489; N 1.604 -0.634 0.325; H 4.218 -2.680 -0.247; H 3.221 -1.837 -1.444; H 2.490 -3.051 -0.383; H 3.920 -2.158 2.235; H 2.204 -2.570 2.076; H 2.678 -0.996 2.735; H 4.946 -0.417 0.673; H 3.911 0.410 -0.505; H 3.722 0.739 1.224; C -1.565 2.826 2.130; C -1.276 2.577 0.657; N 0.008 1.960 0.395; C 1.127 2.846 0.597; H -1.533 1.883 2.679; H -0.833 3.504 2.572; H -2.553 3.272 2.260; H -1.351 3.521 0.096; H -2.073 1.936 0.258; H 1.236 3.162 1.643; H 2.051 2.353 0.304; H 1.020 3.757 -0.010; C -3.131 -2.268 0.111; C -2.686 -0.954 0.736; N -1.308 -0.942 1.183; C -1.073 -1.734 2.363; H -3.059 -3.094 0.821; H -4.169 -2.206 -0.222; H -2.502 -2.501 -0.750; H -2.832 -0.159 -0.007; H -3.348 -0.696 1.577; H -1.249 -2.805 2.199; H -0.043 -1.616 2.693; H -1.731 -1.417 3.185; C 1.324 -0.581 -3.682; C 0.282 -1.268 -2.813; N -0.421 -0.371 -1.920; C -1.432 0.420 -2.577; H 1.820 -1.302 -4.336; H 0.881 0.190 -4.315; H 2.081 -0.108 -3.052; H -0.449 -1.783 -3.455; H 0.769 -2.041 -2.217; H -1.925 1.095 -1.870; H -1.024 1.056 -3.373; H -2.213 -0.214 -3.021"}}, {"species": "Nb(NtBu)(NEtMe)2", "name": "(tert-butylimido)bis(ethylmethylamido)niobium", "formula": "C10H25N3Nb", "spin": "doublet", "⟨S²⟩_in_ωB97M-V": 0.756, "starts_relaxed": {"by the learned potential": 64, "by DFT, until clearly higher": 2}, "in_PBE0-D3(BJ)": {"bonds_to_the_centre": [{"ligand": "NtBu", "count": 1, "distances_Å": {"Nb–N": 1.755}, "bond_order": 2.08, "relaxed_force_constant_N_per_m": 678, "ligand's_intrinsic_charge_e": -0.39}, {"ligand": "NEtMe", "count": 2, "distances_Å": {"Nb–N": 2.005}, "bond_order": 0.95, "relaxed_force_constant_N_per_m": 288, "ligand's_intrinsic_charge_e": -0.32}], "angles_degrees": {"N–Nb–N": [112, 116, 130]}, "centre's_charge_e": {"intrinsic": 1.02, "Bader": 1.91}, "centre's_intrinsic_spin_population": 1.13, "dipole_moment_D": 1.77, "highest_filled_level_eV": -4.75, "orbital_gap_eV": 3.53, "zero_point_energy_kJ_per_mol": 908.9, "entropy_at_298_K_J_per_mol_K": 622, "strongest_harmonic_infrared_bands_[cm⁻¹,km/mol]": [[1272, 142], [1310, 334], [2969, 177], [2989, 235], [3129, 176]], "atoms_Å": "Nb 0.000 0.000 0.000; C 3.921 0.756 0.032; C 3.059 -0.183 0.875; C 3.549 -1.622 0.718; C 3.141 0.229 2.345; N 1.699 -0.103 0.427; H 4.962 0.728 0.365; H 3.555 1.780 0.114; H 3.887 0.464 -1.019; H 4.579 -1.719 1.069; H 3.510 -1.924 -0.329; H 2.919 -2.300 1.295; H 2.529 -0.434 2.959; H 2.777 1.250 2.471; H 4.171 0.182 2.706; C -0.545 -1.044 3.752; C -0.688 0.250 2.965; N -1.191 0.062 1.612; C -2.614 -0.190 1.592; H -0.164 -0.840 4.755; H -1.497 -1.566 3.861; H 0.154 -1.712 3.246; H 0.284 0.740 2.910; H -1.356 0.939 3.502; H -2.971 -0.380 0.578; H -2.888 -1.068 2.189; H -3.176 0.667 1.987; C 1.708 -1.157 -2.864; C 0.245 -0.861 -3.091; N -0.432 -0.373 -1.913; C -1.831 -0.118 -2.171; H 2.167 -1.518 -3.786; H 1.834 -1.917 -2.091; H 2.237 -0.262 -2.537; H 0.139 -0.121 -3.898; H -0.264 -1.769 -3.448; H -2.328 0.312 -1.290; H -1.964 0.613 -2.979; H -2.381 -1.029 -2.444"}}, {"species": "NEtMe", "name": "ethylmethylaminyl radical", "formula": "C3H8N", "smiles": "CC[N]C", "spin": "doublet", "⟨S²⟩_in_ωB97M-V": 0.754}], "run_times": ["search over shapes, conformers and spins, with the learned potential OrbMol-v2, 3 runs (12 to 51 atoms): 22 to 866 s each on 4 vCPUs (AMD EPYC, Intel Xeon).", "PBE0-D3(BJ) relaxations and vibrations, in the DFT code (51 atoms): 826 s on 32 vCPUs (Intel Xeon).", "single points in four functionals, with PBE0's charges and bond orders, in the DFT code (51 atoms): 297 s on 32 vCPUs (AMD EPYC).", "PBE0-D3(BJ) relaxations and vibrations, in the DFT code (39 atoms): 1,500 s on 16 vCPUs (AMD EPYC).", "single points in four functionals, with PBE0's charges and bond orders, in the DFT code (39 atoms): 524 s on 16 vCPUs (AMD EPYC).", "PBE0-D3(BJ) relaxations and vibrations, in the DFT code (12 atoms): 32 s on 4 vCPUs (AMD EPYC).", "single points in four functionals, with PBE0's charges and bond orders, in the DFT code (12 atoms): 47 s on 4 vCPUs (AMD EPYC).", "PBE0 single points without and with spin–orbit coupling, in the DFT code, 2 runs (39 to 51 atoms): 66 to 312 s each on 16 vCPUs (AMD EPYC).", "PBE0 single points without and with spin–orbit coupling, in the DFT code (12 atoms): 33 s on 4 vCPUs (AMD EPYC).", "PBE0-D3(BJ) single points of the two unrelaxed fragments, in the DFT code (39 atoms): 32 s on 16 vCPUs (AMD EPYC)."]}